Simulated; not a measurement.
{"film": "amorphous SiOₓ with x = 1.5", "gas": "HF", "method": "Plane-wave PAW DFT in VASP 6.6.1, at Γ, in fixed periodic cells with one neutral molecule or atom of the gas. The learned potential PET-MAD-S 1.6, with D3, proposed the sites and paths, and chose the optimiser's steps. Any structure here was then relaxed on r²SCAN+rVV10's own forces, with a cutoff of 400 eV and VASP's standard PAW datasets for most non-metals. Those settings also gave the vibrations, and leave multiple bonds such as N₂'s about 1% too long. Energies are single points at those structures, with more accurate datasets and a cutoff of 600 eV, in r²SCAN+rVV10, rev-vdW-DF2, PBE0-D3(BJ) and r²SCAN. The last lacks long-range dispersion, and any of them may prefer another site or path than the first's. Spin is assumed to be absent. Energies have no zero-point or thermal term, unless they say so.", "cells": "The film is modelled by 5 periodic cells, with no surface, which were chosen from 12 for a low energy and a wide gap. Each was built from chosen groups, with no dangling bond, by Wooten, Winer and Weaire's bond switching on our own rough springs, at a chosen 2.2 g/cm³, so its chemistry is assumed, and a deposited film has more defects. The learned potential PET-MAD-S 1.6 then relaxed each, with or without a brief anneal, and kept whichever of 60 or more local disturbances lowered it, and r²SCAN+rVV10 relaxed it to zero stress. This case tried 5 of them, with their atoms relaxed again in VASP.", "check_against_measurements": "This case has no verdict of its own. r²SCAN+rVV10's medians, with zero-point energy, were compared with measurements by marks that were set beforehand. Plain, melt-quenched amorphous SiO₂ passes, against silica glass. For He, Ne, H₂, O₂, Ar and N₂ the barriers to diffusion are off by 0.11 eV (14%) on average, and the permeabilities, at 200 to 1,000 °C, by a factor of 5. With Kr too, the permeabilities' activation energies are off by 0.16 eV (19%). Ar's barriers are too high, and O₂'s and N₂'s too low. SiO₂ of ordinary density that was built by bond switching is too open: its permeabilities are about 30 times too high, and their activation energies just miss their mark of 25%. A looser set of four barriers to diffusion, whose real films may differ from these cells, is off by 44%, and misses its mark of 35%. He's in amorphous ZrSiO₄ is within 1%, and water's is too low by under 10% in SiO₂ and by about a quarter in porous SiCOH, but H₂'s in hydrogenated carbon is six times too high. Against membranes that probably have pores or defects, with no mark, the activation energies of He and H₂ in SiC:H are six to eight times too high, and in the most methylated SiCOH, He's is about 20% too high and CO₂'s a third of the measured one. So a deposited film may pass a gas far more easily than these cells do.", "known_errors": "These are of the barrier to permeation in r²SCAN+rVV10, with percentages of the values' mean size. A case's cells scatter by 0.42 eV (37%) on average, as a standard deviation, so a median of five is itself rough. In cells of 22 films, nearly all of light elements, eight k-points or single points in a second code (our DFT code) each moved it by under 0.01 eV (under 1%) on average. Relaxing at the final settings moved it by 0.02 eV (1%), mostly through one cell that fell by a fifth. In the learned potential, eight copies of the cell with one molecule lowered it by 0.04 eV (3%) on average, and by up to 0.12 eV, in the 20 that converged. A harder search from another seed gave the same value, to 0.03 eV, in 24 of 28 cells, a lower one in two, a higher one in one, and no path in one. ", "film_alone": {"atoms_in_a_cell": {"Si": 44, "O": 66}, "density_g_per_cm3": 2.21, "median_gap_at_Γ_eV": {"r²SCAN+rVV10": 3.02, "rev-vdW-DF2": 2.71, "PBE0-D3(BJ)": 4.58, "r²SCAN": 3.06}}, "definitions": "A cell's path is the lowest that was found on which the gas can go on without end, in any one direction, through the periodic film. A window is a narrow place between two voids, and a top is a maximum of the energy along a path. The barrier to permeation is the highest top's energy minus the free gas's, and is negative where the whole path lies below that. The barrier to diffusion is that top's energy minus the cell's lowest site's, for a gas that has come to equilibrium among the sites. The gas has to stay whole, with no new covalent bond, though it may bind to a metal's ion, and H₂O, NH₃, HF and H₂ to any cation. Nothing here includes pinholes, cracks, grain boundaries, pores wider than a cell or transport after a reaction, any of which can carry far more in a real film. The potential searched the windows, dropping any hop in which the gas reacts, and it alone shows that a path joins up. DFT converged those of its tops that could be the highest, and their rivals, and then relaxed to both sides of the highest. A ring is a loop of the film's bonds at that top. The gas is followed in straight lines from the top to the minima on both sides, and may cross the smallest ring well before or after the top, which counts only if that ring is still whole. A larger ring is also named if one was found around the gas at the top. A top's lowest vibration is taken for the one along the path, and is left out. The gas's vibrations are harmonic, with the film held. One whose force constant is negative or under 0.05 eV/Å² is listed as soft, and is raised to that wherever it's used. The film's strain energy is that of its atoms as they stand, with the gas taken away, minus the relaxed film's. Two of the film's atoms count as bonded up to 0.33 Å beyond their covalent radii's sum, but not a metal to a metal, Si or Ge, nor two cations that only share an edge. A bond is listed as broken or made only if their distance also changes by more than 0.5 Å.", "cells_with_a_value": 5, "doubts": ["Some of these results are doubtful; see the notes after them."], "median_barrier_to_permeation_eV": {"r²SCAN+rVV10": 0.06, "rev-vdW-DF2": 0.21, "PBE0-D3(BJ)": 0.21, "r²SCAN": 0.2}, "methods_with_dispersion_agree_on_that": {"on_the_sign": true, "spread_eV": 0.15, "as_a_percent_of_r²SCAN+rVV10's": 250}, "median_barrier_to_diffusion_eV": {"r²SCAN+rVV10": 0.69, "rev-vdW-DF2": 0.7, "PBE0-D3(BJ)": 0.68, "r²SCAN": 0.67}, "r²SCAN+rVV10's_medians_with_the_gas's_zero-point_energy_eV": {"permeation": 0.14, "diffusion": 0.7}, "rough_permeability": {"about": "By transition-state theory at each cell's highest top alone: (kT/h) × (q_top/q_gas) × exp(−E/kT) × L²/(3V) ÷ RT. E is the barrier to permeation with no zero-point energy, L the path's repeat and V the cell's volume. q_top is the partition function of the gas's vibrations there, less the lowest, and q_gas the free ideal gas's in a unit volume, both from the bottoms of their wells. Every method takes r²SCAN+rVV10's vibrations. For a dilute gas, the flux through a film is this times the difference in pressure, divided by the thickness. It leaves out other paths and tops, tunnelling, the film's own motion and any change in the film on heating. It's therefore uncertain by a power of ten at best, and by many where the barrier is high, the film is cold or the cells differ. At 25 °C the median cell's lowest site would be half full at about 1e2 Pa, above which the gas isn't dilute and this may not hold.", "median_log10_of_mol_per_m_s_Pa": {"25 °C": {"r²SCAN+rVV10": -17.1, "rev-vdW-DF2": -19.7, "PBE0-D3(BJ)": -19.6, "r²SCAN": -19.6}, "200 °C": {"r²SCAN+rVV10": -16.4, "rev-vdW-DF2": -18.0, "PBE0-D3(BJ)": -18.0, "r²SCAN": -18.0}, "400 °C": {"r²SCAN+rVV10": -16.0, "rev-vdW-DF2": -17.1, "PBE0-D3(BJ)": -17.1, "r²SCAN": -17.1}, "900 °C": {"r²SCAN+rVV10": -15.5, "rev-vdW-DF2": -16.2, "PBE0-D3(BJ)": -16.2, "r²SCAN": -16.2}}, "r²SCAN+rVV10's_in_each_cell": {"25 °C": [-19.2, -16.0, -17.1, -23.1, -8.8], "200 °C": [-17.8, -15.7, -16.4, -20.1, -10.3], "400 °C": [-17.0, -15.6, -16.0, -18.5, -11.0], "900 °C": [-16.2, -15.3, -15.5, -16.8, -11.6]}}, "by_cell": {"cell 1": {"search": "The potential tried 74 windows and relaxed 51 hops among 72 sites, in 30,180 force calls. The path repeats after 12.0 Å. DFT was run at 2 of its 5 tops, and at 3 of rival paths.", "highest_top": {"energy_above_the_free_gas_eV": {"r²SCAN+rVV10": 0.18, "rev-vdW-DF2": 0.33, "PBE0-D3(BJ)": 0.32, "r²SCAN": 0.33}, "r²SCAN+rVV10": {"it_is": "a converged saddle", "zero-point_energy_above_the_free_gas's_eV": 0.08, "gas's_wavenumbers_per_cm": [210, 360, 730, 1020, 3070], "gas's_bonds_Å": [0.973], "nearest_contacts_Å": "H···O 1.43, H···Si 2.39, F···O 2.46, F···Si 2.60, F···O 2.61, F···O 2.61", "gas's_Bader_charge": -0.07, "from_its_centre_to_the_untouched_film's_nearest_atom_Å": 2.05, "film's_largest_move_Å": "O 0.47", "film's_strain_energy_eV": 0.41, "film's_bonds_changed": "none", "gas's_atoms_from_its_centre_Å": "F -0.03 0.04 -0.01; H 0.55 -0.72 0.16", "film's_atoms_within_4_Å_of_that_centre": "O 1.02 -2.03 0.52; O 1.15 2.19 -0.25; Si 0.08 2.18 -1.47; O -2.62 -0.25 -0.09; O -1.44 2.02 -0.93; O 0.48 1.08 -2.63; Si -2.33 -1.45 0.92; Si -0.43 -2.80 0.82; Si -2.71 1.02 -1.07; Si 2.59 1.92 0.35; O 2.51 1.31 1.86; O -2.28 -0.98 2.50; Si 2.67 -2.34 0.56; O 3.49 0.89 -0.52; O 2.97 -1.15 -2.03; O -2.74 0.63 -2.64; Si 3.74 -0.69 -0.66; O -0.48 -3.11 2.40"}}, "barrier_to_diffusion_eV": {"r²SCAN+rVV10": 0.77, "rev-vdW-DF2": 0.77, "PBE0-D3(BJ)": 0.76, "r²SCAN": 0.76}, "the_step_across_that_top_in_r²SCAN+rVV10": {"gas's_move_Å": 4.9, "film's_largest_move_Å": 0.1, "smallest_ring_found_that_the_gas_passes_through": "Si₇O₅", "top_above_the_minima_on_its_two_sides,_at_the_relaxations'_settings_eV": [0.71, 0.65]}}, "cell 2": {"search": "The potential tried 73 windows and relaxed 68 hops among 68 sites, in 33,157 force calls. The path repeats after 11.9 Å. DFT was run at 3 of its 7 tops, and at 3 of rival paths.", "highest_top": {"energy_above_the_free_gas_eV": {"r²SCAN+rVV10": 0.0, "rev-vdW-DF2": 0.14, "PBE0-D3(BJ)": 0.15, "r²SCAN": 0.16}, "r²SCAN+rVV10": {"it_is": "a converged saddle", "zero-point_energy_above_the_free_gas's_eV": 0.08, "gas's_wavenumbers_per_cm": [180, 280, 730, 820, 3380], "gas's_bonds_Å": [0.959], "nearest_contacts_Å": "H···O 1.61, H···O 2.35, H···Si 2.47, F···O 2.57, H···Si 2.65, F···O 2.71", "gas's_Bader_charge": -0.06, "from_its_centre_to_the_untouched_film's_nearest_atom_Å": 2.16, "film's_largest_move_Å": "O 0.43", "film's_strain_energy_eV": 0.31, "film's_bonds_changed": "none", "gas's_atoms_from_its_centre_Å": "F 0.02 -0.02 -0.04; H -0.31 0.46 0.72", "film's_atoms_within_4_Å_of_that_centre": "O -1.21 1.16 1.86; O -1.29 -1.42 1.72; O 1.99 0.84 -1.45; O -0.45 2.03 -1.75; O 2.37 -1.34 0.20; Si 2.88 0.08 -0.36; Si 0.96 1.61 -2.44; Si -1.97 2.11 -1.21; Si -2.00 -0.16 2.41; O -2.71 0.70 -1.59; Si -0.21 -2.66 1.89; O 1.22 2.91 1.08; Si -1.93 2.51 1.15; Si 1.80 -2.79 0.62; O 3.09 1.06 0.91; O 0.69 0.61 -3.66"}}, "barrier_to_diffusion_eV": {"r²SCAN+rVV10": 0.59, "rev-vdW-DF2": 0.66, "PBE0-D3(BJ)": 0.64, "r²SCAN": 0.61}, "the_step_across_that_top_in_r²SCAN+rVV10": {"gas's_move_Å": 5.7, "film's_largest_move_Å": 0.2, "smallest_ring_found_that_the_gas_passes_through": "Si₇O₅", "top_above_the_minima_on_its_two_sides,_at_the_relaxations'_settings_eV": [0.48, 0.56]}}, "cell 3": {"search": "The potential tried 72 windows and relaxed 43 hops among 67 sites, in 25,148 force calls. The path repeats after 12.2 Å. DFT was run at 5 of its 12 tops, and at 5 of rival paths.", "highest_top": {"energy_above_the_free_gas_eV": {"r²SCAN+rVV10": 0.06, "rev-vdW-DF2": 0.21, "PBE0-D3(BJ)": 0.21, "r²SCAN": 0.2}, "r²SCAN+rVV10": {"it_is": "a converged saddle", "zero-point_energy_above_the_free_gas's_eV": 0.08, "gas's_wavenumbers_per_cm": [170, 320, 660, 860, 3440], "gas's_bonds_Å": [0.955], "nearest_contacts_Å": "H···O 1.53, H···O 2.45, H···Si 2.46, F···O 2.53, F···O 2.54, H···Si 2.57", "gas's_Bader_charge": -0.06, "from_its_centre_to_the_untouched_film's_nearest_atom_Å": 2.33, "film's_largest_move_Å": "O 0.26", "film's_strain_energy_eV": 0.25, "film's_bonds_changed": "none", "gas's_atoms_from_its_centre_Å": "F 0.02 -0.04 -0.03; H -0.33 0.68 0.50", "film's_atoms_within_4_Å_of_that_centre": "O -0.87 1.90 1.26; O 1.41 -2.15 0.07; O -0.66 -1.87 -1.65; O -0.02 2.40 -1.22; O 1.22 -0.79 2.33; Si 2.23 -1.41 1.23; Si 0.25 -2.87 -0.78; O -0.31 0.46 -2.96; Si -0.39 3.12 0.19; Si -1.17 -0.90 -2.84; O 3.23 -0.22 0.70; Si -1.64 1.34 2.61; Si 0.02 2.02 -2.79; O -2.61 0.07 2.30; O -0.52 0.75 3.62; O -0.77 -3.76 0.11; Si 0.78 -0.22 3.77"}}, "barrier_to_diffusion_eV": {"r²SCAN+rVV10": 0.69, "rev-vdW-DF2": 0.7, "PBE0-D3(BJ)": 0.68, "r²SCAN": 0.67}, "the_step_across_that_top_in_r²SCAN+rVV10": {"gas's_move_Å": 3.6, "film's_largest_move_Å": 0.4, "smallest_ring_found_that_the_gas_passes_through": "Si₇O₇", "top_above_the_minima_on_its_two_sides,_at_the_relaxations'_settings_eV": [0.14, 0.45]}}, "cell 4": {"search": "The potential tried 72 windows and relaxed 40 hops among 72 sites, in 24,217 force calls. The path repeats after 16.6 Å. DFT was run at 2 of its 8 tops, and at 4 of rival paths.", "highest_top": {"energy_above_the_free_gas_eV": {"r²SCAN+rVV10": 0.43, "rev-vdW-DF2": 0.59, "PBE0-D3(BJ)": 0.61, "r²SCAN": 0.6}, "r²SCAN+rVV10": {"it_is": "a converged saddle", "zero-point_energy_above_the_free_gas's_eV": 0.08, "gas's_wavenumbers_per_cm": [180, 300, 530, 890, 3480], "gas's_bonds_Å": [0.955], "nearest_contacts_Å": "H···O 1.68, H···O 2.38, H···Si 2.38, F···O 2.48, F···O 2.54, H···O 2.86", "gas's_Bader_charge": -0.04, "from_its_centre_to_the_untouched_film's_nearest_atom_Å": 1.81, "film's_largest_move_Å": "O 0.74", "film's_strain_energy_eV": 0.62, "film's_bonds_changed": "none", "gas's_atoms_from_its_centre_Å": "F -0.04 0.00 0.03; H 0.77 -0.08 -0.47", "film's_atoms_within_4_Å_of_that_centre": "O -1.07 2.23 -0.36; O 2.03 -1.00 -1.07; O 0.04 -2.53 -0.05; O 1.62 2.06 0.12; Si 1.63 -2.26 -0.04; Si 0.41 2.77 -0.69; Si -1.52 -2.45 0.41; O -2.86 0.12 -0.79; O 2.10 -1.74 1.44; Si -2.48 1.69 -0.96; Si -2.79 -1.45 -1.21; O 0.72 2.54 -2.26; O -0.97 -0.74 3.33; Si -2.12 -1.62 2.57; O 0.97 0.90 3.54; Si 2.85 2.25 1.15; O -2.22 -1.60 -2.73; O 0.53 0.37 -3.88; Si 3.34 -0.62 -2.01"}}, "barrier_to_diffusion_eV": {"r²SCAN+rVV10": 1.04, "rev-vdW-DF2": 1.11, "PBE0-D3(BJ)": 1.11, "r²SCAN": 1.05}, "the_step_across_that_top_in_r²SCAN+rVV10": {"gas's_move_Å": 3.1, "film's_largest_move_Å": 0.4, "smallest_ring_found_that_the_gas_passes_through": "Si₈O₇", "top_above_the_minima_on_its_two_sides,_at_the_relaxations'_settings_eV": [0.43, 0.68]}}, "cell 5": {"search": "The potential tried 76 windows and relaxed 102 hops among 65 sites, in 40,443 force calls. The path repeats after 12.1 Å. DFT was run at 9 of its 13 tops, and at 7 of rival paths.", "highest_top": {"energy_above_the_free_gas_eV": {"r²SCAN+rVV10": -0.3, "rev-vdW-DF2": -0.24, "PBE0-D3(BJ)": -0.22, "r²SCAN": -0.18}, "r²SCAN+rVV10": {"it_is": "a converged saddle", "zero-point_energy_above_the_free_gas's_eV": 0.02, "gas's_wavenumbers_per_cm": [70, 80, 90, 200, 4040], "gas's_bonds_Å": [0.932], "nearest_contacts_Å": "H···O 2.68, H···O 3.07, F···O 3.08, F···O 3.11, F···O 3.15, F···O 3.16", "gas's_Bader_charge": -0.01, "from_its_centre_to_the_untouched_film's_nearest_atom_Å": 3.04, "film's_largest_move_Å": "O 0.05", "film's_strain_energy_eV": 0.02, "film's_bonds_changed": "none", "gas's_atoms_from_its_centre_Å": "F -0.03 0.01 0.04; H 0.51 -0.15 -0.71", "film's_atoms_within_4_Å_of_that_centre": "O 2.92 -0.81 0.24; O 1.84 0.16 2.48; O 1.30 -2.32 1.61; Si 2.39 -1.14 1.74; O -2.29 1.74 1.38; O 0.14 2.16 2.34; O -0.56 3.18 -0.01; Si -1.06 2.80 1.49; O -2.43 -1.88 -1.43; O -1.33 -0.20 -3.17; Si 0.99 1.24 3.34; Si -1.97 -1.68 -2.97"}}, "barrier_to_diffusion_eV": {"r²SCAN+rVV10": 0.29, "rev-vdW-DF2": 0.26, "PBE0-D3(BJ)": 0.24, "r²SCAN": 0.25}, "the_step_across_that_top_in_r²SCAN+rVV10": {"gas's_move_Å": 2.2, "film's_largest_move_Å": 0.1, "smallest_ring_found_that_the_gas_passes_through": "Si₁₀O₈", "larger_ring_found_around_the_gas_at_the_top": "Si₁₄O₁₂", "top_above_the_minima_on_its_two_sides,_at_the_relaxations'_settings_eV": [0.1, 0.12]}}}, "notes_on_the_results": {"doubts": ["The search in cell 5 stopped at its limit, so a lower path is more likely to have been missed there."]}, "run_times": ["r²SCAN+rVV10 relaxation and vibrations of the free gas, in VASP (2 atoms): 341 s on 16 vCPUs (Intel Xeon).", "single points in r²SCAN+rVV10, then rev-vdW-DF2, then r²SCAN, then PBE0-D3(BJ), in VASP, 16 runs (2 to 112 atoms): 238 to 2,223 s each on 16 vCPUs (AMD EPYC, Intel Xeon).", "r²SCAN+rVV10 relaxation of the film alone, in VASP, 8 runs (110 atoms): 192 to 674 s each on 16 vCPUs (AMD EPYC, Intel Xeon).", "the search for sites and paths with the learned potential PET-MAD-S 1.6, 5 runs (112 atoms): 2,891 to 8,863 s each on 16 vCPUs (AMD EPYC, Intel Xeon).", "r²SCAN+rVV10 relaxation of the gas at a site, in VASP, 20 runs (112 atoms): 185 to 940 s each on 16 vCPUs (AMD EPYC, Intel Xeon).", "r²SCAN+rVV10 search for the saddle at a top, in VASP, 43 runs (112 atoms): 338 to 3,917 s each on 16 vCPUs (AMD EPYC, Intel Xeon).", "r²SCAN+rVV10 relaxations from both sides of the highest top, in VASP, 5 runs (112 atoms): 1,115 to 2,143 s each on 16 vCPUs (AMD EPYC, Intel Xeon).", "single points in r²SCAN+rVV10, in VASP, 10 runs (110 atoms): 254 to 608 s each on 16 vCPUs (AMD EPYC, Intel Xeon).", "r²SCAN+rVV10 vibrations of the gas in the held film, in VASP, 10 runs (112 atoms): 725 to 1,277 s each on 16 vCPUs (AMD EPYC, Intel Xeon)."]}